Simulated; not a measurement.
{"material": "Ta₃B₄ on H-terminated diamond(111)", "family": "contacts to diamond", "design": {"semiconductor": "diamond", "face": "(111)", "contact": "Ta3B4", "termination": "H"}, "name": "Ta₃B₄ on H-terminated diamond(111)", "semiconductor": "diamond", "semiconductor_face": "(111)", "contact": "Ta3B4", "contact_structure": "relaxed from COD 1511517", "contact_space_group": "Immm", "spin": "none, so any magnetic order is left out", "terminating_element": "H", "segregated_element": null, "method": "Periodic cells of alternating semiconductor and contact, each with two interfaces and its own orientation of the contact, which takes the strain. The learned potential PET-MAD chose each cell's endings and arrangement. Our DFT code then relaxed all but the semiconductor's middle in r²SCAN (PAW, 480 eV). A barrier joins r²SCAN's Fermi level to the bulk's HSE06 band edges through the electrostatic potential in that middle, with spin–orbit coupling in the valence edge. It and the interface energy are means of the cell's two interfaces. The interface energy is against the bulk semiconductor and the strained contact, whose strain energy is the learned potential's, at the chemical potentials given, which are in the middle of any range that is left free, and against the pure element for any added atoms. That with no reservoir has each cell at the potentials that favour it least, of those that the two crystals allow. A relaxation has settled once its forces are under 0.12 eV/Å and the next step promises under 0.03 eV, or once they are under 0.35 eV/Å and two steps have gained under 0.03 eV.", "check_against_measurements": {"summary": "This method failed its comparison with measurements on such contacts. Against published hole barriers of 38 contacts on bare or terminated diamond, it was 0.62 eV off (root mean square), and 0.31 eV too high on average. The difference between two contacts or terminations was 0.66 eV off, which ties with the 0.67 eV of predicting none. Compounds and interface energies are unchecked. That comparison came before terminated faces were made to keep their order, and a rerun of most of those cases was no better. The calculated gap is 5.30 eV, against a measured 5.47 (as quoted by Baumann and Nemanich, Journal of Applied Physics 83, 2072, 1998). So these values are this method's, and aren't known to be a real contact's.", "properties": {}}, "notes": ["every interface is clean and at 0 K; the search lets the outer 3 to 4 Å of each crystal mix, which for a reactive metal can take up most or all of the contact, as that may be only 11 Å thick", "the search is short and can miss the lowest arrangement, and the barriers have no image lowering or band bending", "the k-mesh is shifted to leave out the zone's centre, so states at a band's very edge aren't sampled; a negative barrier means that the Fermi level lies in the band, and its size is rough", "VASP supplied the band edges' small steps from the k-mesh to the true extrema, and the spin–orbit shift", "each face has one terminating atom for each of its outer atoms, and the search favoured arrangements that keep that layer on it under the contact"], "caution": "Some of these results are doubtful; see the notes after them.", "electron_barrier_eV": 4.8, "hole_barrier_eV": 0.5, "hse06_band_gap_eV": 5.3, "interface_energy_J_per_m2": 2.07, "interface_energy_with_no_reservoir_J_per_m2": 2.2, "values_are": "means over the cells", "cells_without_a_result": 0, "barrier_standard_error_eV": 0.08, "barrier_standard_error_is": "from the 0.14 eV by which such a contact's cells usually scatter", "chemical_potentials_against_the_elements_eV": {"C": 0.0, "Ta": -0.96, "B": -0.72}, "cells": [{"contact_face": "(001)", "contact_strains_percent": [1.0, -5.0], "area_angstrom2": 49.4, "formula": "C162H18B38Ta30", "electron_barrier_eV": 4.86, "hole_barrier_eV": 0.44, "interface_energy_J_per_m2": 1.77, "k_mesh": [6, 2, 1], "largest_force_eV_per_angstrom": 0.158, "relaxation_settled": true, "thickest_mixed_layer_angstrom": 0.0, "contact_atoms": 68, "contact_atoms_over_3.6_angstrom_from_the_semiconductors": 68, "structure_from_the_learned_potential": {"lattice_angstrom": [[0.0, 4.361, 0.0], [-11.33, -2.18, 0.0], [-2.885, -1.804, 37.765]], "species": ["Ta", "Ta", "Ta", "Ta", "Ta", "Ta", "Ta", "Ta", "Ta", "Ta", "B", "B", "B", "B", "B", "H", "H", "H", "H", "H", "H", "H", "H", "H", "C", "C", "C", "C", "C", "C", "C", "C", "C", "C", "C", "C", "C", "C", "C", "C", "C", "C", "C", "C", "C", "C", "C", "C", "C", "C", "C", "C", "C", "C", "C", "C", "C", "C", "C", "C", "C", "C", "C", "C", "C", "C", "C", "C", "C", "C", "C", "C", "C", "C", "C", "C", "C", "C", "C", "C", "C", "C", "C", "C", "C", "C", "C", "C", "C", "C", "C", "C", "C", "C", "C", "C", "C", "C", "C", "C", "C", "C", "C", "C", "C", "C", "C", "C", "C", "C", "C", "C", "C", "C", "C", "C", "C", "C", "C", "C", "C", "C", "C", "C", "C", "C", "C", "C", "C", "C", "C", "C", "C", "C", "C", "C", "C", "C", "C", "C", "C", "C", "C", "C", "C", "C", "C", "C", "C", "C", "C", "C", "C", "C", "C", "C", "C", "C", "C", "C", "C", "C", "C", "C", "C", "C", "C", "C", "C", "C", "C", "C", "C", "C", "C", "C", "C", "C", "C", "C", "C", "C", "C", "C", "C", "C", "H", "H", "H", "H", "H", "H", "H", "H", "H", "B", "B", "B", "Ta", "Ta", "Ta", "Ta", "Ta", "B", "B", "B", "B", "B", "B", "B", "B", "B", "B", "Ta", "Ta", "Ta", "Ta", "Ta", "Ta", "Ta", "Ta", "Ta", "Ta", "B", "B", "B", "B", "B", "B", "B", "B", "B", "B", "Ta", "Ta", "Ta", "Ta", "Ta", "B", "B", "B", "B", "B", "B", "B", "B", "B", "B"], "cartesian_positions_angstrom": [[-2.489, 0.886, -14.753], [-9.286, -1.293, -14.753], [-7.021, 0.887, -14.753], [-0.223, 3.067, -14.752], [-4.755, 3.067, -14.752], [-0.221, 0.886, -12.873], [-4.752, 0.887, -12.873], [-7.02, -1.293, -12.869], [-9.283, 0.887, -12.868], [-2.487, 3.065, -12.865], [-2.487, 0.885, -12.402], [-9.286, -1.293, -12.401], [-7.019, 0.888, -12.401], [-0.221, 3.067, -12.398], [-4.755, 3.067, -12.398], [-8.805, 0.728, -9.552], [-10.063, -1.456, -9.546], [-2.512, 2.909, -9.554], [-1.255, 0.734, -9.55], [-7.546, 2.914, -9.554], [-3.77, 0.733, -9.551], [-11.328, 0.725, -9.544], [-5.027, 2.907, -9.55], [-6.291, 0.729, -9.552], [-8.809, 0.73, -8.45], [-1.252, 0.73, -8.451], [-10.066, -1.453, -8.447], [-2.512, 2.908, -8.453], [-11.324, 0.728, -8.446], [-3.774, 0.728, -8.451], [-7.55, 2.913, -8.452], [-5.032, 2.908, -8.452], [-6.294, 0.731, -8.453], [-8.808, -0.723, -7.964], [-2.513, 1.454, -7.964], [-7.551, 1.46, -7.966], [-10.065, 1.456, -7.963], [-11.323, -0.726, -7.962], [-1.254, 3.636, -7.964], [-3.772, 3.634, -7.965], [-5.033, 1.454, -7.963], [-6.29, -0.724, -7.965], [-8.809, -0.726, -6.418], [-10.07, 1.452, -6.419], [-2.516, 1.454, -6.416], [-7.553, 1.456, -6.42], [-11.327, -0.726, -6.419], [-6.292, -0.726, -6.419], [-1.258, 3.635, -6.418], [-5.032, 1.453, -6.419], [-3.774, -0.728, -6.42], [-8.813, 2.181, -5.9], [-7.55, 0.002, -5.902], [-3.775, 2.181, -5.9], [-6.291, 2.18, -5.904], [-10.069, -0.001, -5.9], [-2.518, -0.001, -5.901], [-5.032, 0.0, -5.901], [-1.257, 2.18, -5.903], [0.002, 0.0, -5.901], [-8.81, 2.181, -4.358], [-6.291, 2.182, -4.364], [-7.549, 0.0, -4.361], [-2.516, 0.002, -4.36], [-3.775, 2.183, -4.361], [-10.066, 0.001, -4.36], [-5.032, 0.002, -4.361], [-11.326, -2.179, -4.361], [-1.254, 2.182, -4.364], [-5.034, 2.91, -3.85], [-2.513, 2.908, -3.852], [-3.774, 0.73, -3.85], [0.004, 2.909, -3.851], [-1.255, 0.729, -3.852], [-8.807, 0.727, -3.848], [-10.069, -1.452, -3.848], [-6.29, 0.73, -3.851], [-7.549, -1.454, -3.849], [-5.036, 2.907, -2.313], [-2.518, 2.907, -2.313], [-3.777, 0.727, -2.313], [0.0, 2.907, -2.313], [-1.259, 0.727, -2.313], [-8.812, 0.727, -2.313], [-10.071, -1.454, -2.313], [-6.294, 0.727, -2.313], [-7.553, -1.454, -2.313], [-3.777, -0.727, -1.799], [-1.259, 3.634, -1.799], [-2.518, 1.454, -1.799], [-10.071, 1.454, -1.799], [0.0, 1.454, -1.799], [-7.553, 1.454, -1.799], [-8.812, -0.727, -1.799], [-5.036, 1.454, -1.799], [-6.294, -0.727, -1.799], [-3.777, -0.727, -0.257], [-1.259, 3.634, -0.257], [-2.518, 1.454, -0.257], [-10.071, 1.454, -0.257], [0.0, 1.454, -0.257], [-7.553, 1.454, -0.257], [-8.812, -0.727, -0.257], [-5.036, 1.454, -0.257], [-6.294, -0.727, -0.257], [-2.518, 0.0, 0.257], [0.0, 4.361, 0.257], [-1.259, 2.18, 0.257], [-8.812, 2.18, 0.257], [-10.071, 0.0, 0.257], [-6.294, 2.18, 0.257], [-7.553, 0.0, 0.257], [-3.777, 2.18, 0.257], [-5.036, 0.0, 0.257], [-2.518, 0.0, 1.799], [0.0, 4.361, 1.799], [-1.259, 2.18, 1.799], [-8.812, 2.18, 1.799], [-10.071, 0.0, 1.799], [-6.294, 2.18, 1.799], [-7.553, 0.0, 1.799], [-3.777, 2.18, 1.799], [-5.036, 0.0, 1.799], [-1.259, 0.727, 2.313], [-10.071, -1.454, 2.313], [0.0, 2.907, 2.313], [-7.553, -1.454, 2.313], [-8.812, 0.727, 2.313], [-5.036, 2.907, 2.313], [-6.294, 0.727, 2.313], [-2.518, 2.907, 2.313], [-3.777, 0.727, 2.313], [-1.257, 0.727, 3.852], [-10.07, -1.452, 3.851], [0.001, 2.909, 3.852], [-7.553, -1.45, 3.852], [-8.81, 0.732, 3.852], [-5.035, 2.911, 3.849], [-6.292, 0.73, 3.852], [-2.518, 2.91, 3.849], [-3.776, 0.729, 3.849], [-2.517, 1.456, 4.364], [-10.07, 1.456, 4.368], [-5.031, 1.458, 4.362], [-8.813, -0.722, 4.366], [-11.329, -0.726, 4.368], [-6.292, -0.724, 4.364], [-3.777, -0.723, 4.365], [-7.55, 1.457, 4.367], [-1.26, 3.634, 4.371], [-2.51, 1.457, 5.906], [-5.034, 1.455, 5.903], [-8.811, -0.726, 5.908], [-6.294, -0.729, 5.904], [0.001, 1.461, 5.908], [-10.07, 1.455, 5.907], [-7.551, 1.452, 5.907], [-3.771, -0.722, 5.907], [-1.255, 3.639, 5.91], [-1.255, 2.188, 6.422], [-5.036, 0.0, 6.42], [-3.774, 2.182, 6.418], [-8.808, 2.18, 6.419], [-2.511, 0.004, 6.422], [-6.293, 2.18, 6.42], [-7.55, -0.002, 6.42], [-10.068, 0.002, 6.423], [-11.326, -2.175, 6.42], [-1.257, 2.189, 7.966], [-5.036, 0.004, 7.965], [-3.775, 2.184, 7.963], [-8.806, 2.185, 7.963], [-2.517, 0.006, 7.965], [-7.551, 0.002, 7.962], [-6.291, 2.183, 7.961], [-10.065, 0.006, 7.965], [-11.325, 2.188, 7.966], [-6.295, 0.731, 8.445], [-2.518, 2.913, 8.454], [0.004, 2.913, 8.451], [-3.776, 0.731, 8.448], [-1.258, 0.733, 8.452], [-5.034, 2.911, 8.449], [-8.806, 0.732, 8.447], [-10.063, -1.447, 8.448], [-7.548, 2.911, 8.445], [-2.522, 2.907, 9.553], [-6.289, 0.727, 9.544], [-11.324, 0.734, 9.55], [-8.81, 0.732, 9.546], [-5.023, 2.914, 9.547], [-3.776, 0.734, 9.546], [-1.252, 0.736, 9.552], [-10.061, -1.443, 9.546], [-7.55, 2.915, 9.544], [-6.608, 0.177, 12.54], [-4.143, 2.355, 12.54], [-11.039, 0.176, 12.56], [-4.324, 0.164, 13.33], [-6.431, 2.361, 13.335], [-1.976, 2.354, 13.346], [-8.778, 0.175, 13.348], [-11.043, -2.007, 13.369], [-1.976, 0.17, 14.174], [-8.776, 2.359, 14.175], [-6.516, 0.177, 14.272], [-4.239, 2.349, 14.272], [-11.042, 0.173, 14.289], [-3.103, 1.246, 15.195], [-7.649, 1.283, 15.197], [-9.9, -0.924, 15.209], [-0.852, 3.454, 15.209], [-5.376, -0.915, 15.216], [-5.376, 1.265, 15.972], [-7.646, -0.913, 15.967], [-9.903, 1.265, 15.972], [-0.849, 1.265, 15.972], [-3.106, 3.442, 15.964], [-5.376, -0.915, 17.791], [-7.643, 1.267, 17.792], [-9.908, -0.915, 17.79], [-0.843, 3.446, 17.79], [-3.108, 1.265, 17.792], [-5.376, 1.266, 18.544], [-7.642, -0.913, 18.541], [-9.908, 1.265, 18.541], [-0.844, 1.266, 18.541], [-3.11, 3.444, 18.541], [-6.509, 2.355, 19.509], [-8.775, 0.175, 19.509], [-11.041, -2.006, 19.508], [-1.977, 2.355, 19.508], [-4.242, 0.174, 19.508], [-8.774, 2.356, 20.41], [-11.04, 0.175, 20.41], [-1.976, 0.175, 20.41], [-4.242, 2.355, 20.41], [-6.508, 0.176, 20.41], [-6.509, 2.355, 21.302], [-8.775, 0.175, 21.302], [-11.041, -2.006, 21.302], [-1.977, 2.355, 21.302], [-4.243, 0.175, 21.302], [-7.64, -0.916, 22.311], [-9.906, 1.264, 22.312], [-0.843, 1.264, 22.313], [-3.108, 3.444, 22.311], [-5.374, 1.264, 22.314]]}, "structure_relaxed_in_r2scan": {"lattice_angstrom": [[0.0, 4.361, 0.0], [-11.33, -2.18, 0.0], [-2.889, -1.786, 37.842]], "species": ["Ta", "Ta", "Ta", "Ta", "Ta", "Ta", "Ta", "Ta", "Ta", "Ta", "B", "B", "B", "B", "B", "H", "H", "H", "H", "H", "H", "H", "H", "H", "C", "C", "C", "C", "C", "C", "C", "C", "C", "C", "C", "C", "C", "C", "C", "C", "C", "C", "C", "C", "C", "C", "C", "C", "C", "C", "C", "C", "C", "C", "C", "C", "C", "C", "C", "C", "C", "C", "C", "C", "C", "C", "C", "C", "C", "C", "C", "C", "C", "C", "C", "C", "C", "C", "C", "C", "C", "C", "C", "C", "C", "C", "C", "C", "C", "C", "C", "C", "C", "C", "C", "C", "C", "C", "C", "C", "C", "C", "C", "C", "C", "C", "C", "C", "C", "C", "C", "C", "C", "C", "C", "C", "C", "C", "C", "C", "C", "C", "C", "C", "C", "C", "C", "C", "C", "C", "C", "C", "C", "C", "C", "C", "C", "C", "C", "C", "C", "C", "C", "C", "C", "C", "C", "C", "C", "C", "C", "C", "C", "C", "C", "C", "C", "C", "C", "C", "C", "C", "C", "C", "C", "C", "C", "C", "C", "C", "C", "C", "C", "C", "C", "C", "C", "C", "C", "C", "C", "C", "C", "C", "C", "C", "H", "H", "H", "H", "H", "H", "H", "H", "H", "B", "B", "B", "Ta", "Ta", "Ta", "Ta", "Ta", "B", "B", "B", "B", "B", "B", "B", "B", "B", "B", "Ta", "Ta", "Ta", "Ta", "Ta", "Ta", "Ta", "Ta", "Ta", "Ta", "B", "B", "B", "B", "B", "B", "B", "B", "B", "B", "Ta", "Ta", "Ta", "Ta", "Ta", "B", "B", "B", "B", "B", "B", "B", "B", "B", "B"], "cartesian_positions_angstrom": [[-2.485, 0.871, -14.794], [-9.283, -1.309, -14.8], [-7.017, 0.871, -14.8], [-0.22, 3.053, -14.802], [-4.751, 3.051, -14.802], [-0.217, 0.872, -12.857], [-4.753, 0.871, -12.857], [-7.017, -1.309, -12.853], [-9.284, 0.872, -12.853], [-2.485, 3.052, -12.848], [-2.485, 0.871, -12.417], [-9.283, -1.309, -12.416], [-7.018, 0.872, -12.417], [-0.219, 3.052, -12.416], [-4.751, 3.051, -12.416], [-8.811, 0.724, -9.556], [-10.067, -1.458, -9.553], [-2.512, 2.908, -9.56], [-1.258, 0.726, -9.56], [-7.551, 2.906, -9.558], [-3.773, 0.726, -9.558], [-11.327, 0.724, -9.555], [-5.034, 2.906, -9.556], [-6.293, 0.727, -9.556], [-8.811, 0.727, -8.452], [-1.255, 0.725, -8.458], [-10.068, -1.454, -8.452], [-2.513, 2.908, -8.457], [-11.327, 0.724, -8.455], [-3.773, 0.726, -8.456], [-7.549, 2.905, -8.455], [-5.034, 2.906, -8.456], [-6.292, 0.726, -8.456], [-8.808, -0.727, -7.97], [-2.513, 1.453, -7.972], [-7.55, 1.452, -7.97], [-10.07, 1.453, -7.968], [-11.328, -0.728, -7.968], [-1.254, 3.634, -7.97], [-3.774, 3.632, -7.971], [-5.033, 1.452, -7.969], [-6.292, -0.728, -7.969], [-8.808, -0.73, -6.422], [-10.068, 1.451, -6.42], [-2.514, 1.45, -6.424], [-7.548, 1.45, -6.422], [-11.327, -0.729, -6.422], [-6.292, -0.73, -6.422], [-1.254, 3.63, -6.422], [-5.033, 1.452, -6.422], [-3.775, -0.729, -6.422], [-8.807, 2.177, -5.91], [-7.551, -0.003, -5.91], [-3.773, 2.178, -5.911], [-6.292, 2.179, -5.908], [-10.068, -0.003, -5.909], [-2.514, -0.004, -5.911], [-5.034, -0.002, -5.91], [-1.256, 2.178, -5.908], [0.003, -0.001, -5.909], [-8.807, 2.181, -4.37], [-6.291, 2.18, -4.368], [-7.551, -0.001, -4.37], [-2.513, -0.001, -4.37], [-3.773, 2.181, -4.37], [-10.069, 0.001, -4.369], [-5.034, 0.002, -4.369], [-11.327, -2.18, -4.368], [-1.257, 2.179, -4.368], [-5.032, 2.908, -3.854], [-2.516, 2.907, -3.852], [-3.773, 0.727, -3.854], [0.002, 2.907, -3.854], [-1.257, 0.727, -3.851], [-8.81, 0.728, -3.856], [-10.066, -1.452, -3.856], [-6.295, 0.726, -3.854], [-7.551, -1.453, -3.854], [-5.036, 2.907, -2.313], [-2.518, 2.907, -2.313], [-3.777, 0.727, -2.313], [0.0, 2.907, -2.313], [-1.259, 0.727, -2.313], [-8.812, 0.727, -2.313], [-10.071, -1.454, -2.313], [-6.294, 0.727, -2.313], [-7.553, -1.454, -2.313], [-3.777, -0.727, -1.799], [-1.259, 3.634, -1.799], [-2.518, 1.454, -1.799], [-10.071, 1.454, -1.799], [0.0, 1.454, -1.799], [-7.553, 1.454, -1.799], [-8.812, -0.727, -1.799], [-5.036, 1.454, -1.799], [-6.294, -0.727, -1.799], [-3.777, -0.727, -0.257], [-1.259, 3.634, -0.257], [-2.518, 1.454, -0.257], [-10.071, 1.454, -0.257], [0.0, 1.454, -0.257], [-7.553, 1.454, -0.257], [-8.812, -0.727, -0.257], [-5.036, 1.454, -0.257], [-6.294, -0.727, -0.257], [-2.518, 0.0, 0.257], [0.0, 4.361, 0.257], [-1.259, 2.18, 0.257], [-8.812, 2.18, 0.257], [-10.071, 0.0, 0.257], [-6.294, 2.18, 0.257], [-7.553, 0.0, 0.257], [-3.777, 2.18, 0.257], [-5.036, 0.0, 0.257], [-2.518, 0.0, 1.799], [0.0, 4.361, 1.799], [-1.259, 2.18, 1.799], [-8.812, 2.18, 1.799], [-10.071, 0.0, 1.799], [-6.294, 2.18, 1.799], [-7.553, 0.0, 1.799], [-3.777, 2.18, 1.799], [-5.036, 0.0, 1.799], [-1.259, 0.727, 2.313], [-10.071, -1.454, 2.313], [0.0, 2.907, 2.313], [-7.553, -1.454, 2.313], [-8.812, 0.727, 2.313], [-5.036, 2.907, 2.313], [-6.294, 0.727, 2.313], [-2.518, 2.907, 2.313], [-3.777, 0.727, 2.313], [-1.258, 0.728, 3.855], [-10.068, -1.451, 3.852], [-0.0, 2.909, 3.854], [-7.554, -1.451, 3.854], [-8.81, 0.73, 3.853], [-5.034, 2.911, 3.855], [-6.294, 0.729, 3.853], [-2.516, 2.909, 3.857], [-3.774, 0.73, 3.855], [-2.516, 1.457, 4.37], [-10.071, 1.457, 4.366], [-5.036, 1.457, 4.369], [-8.812, -0.722, 4.369], [-11.328, -0.724, 4.369], [-6.296, -0.723, 4.367], [-3.776, -0.723, 4.368], [-7.554, 1.457, 4.368], [-1.257, 3.637, 4.368], [-2.517, 1.457, 5.909], [-5.034, 1.458, 5.909], [-8.81, -0.721, 5.909], [-6.29, -0.724, 5.908], [0.001, 1.456, 5.91], [-10.07, 1.456, 5.907], [-7.552, 1.46, 5.908], [-3.771, -0.722, 5.908], [-1.257, 3.637, 5.908], [-1.26, 2.184, 6.425], [-5.031, 0.005, 6.421], [-3.776, 2.186, 6.422], [-8.813, 2.186, 6.424], [-2.515, 0.005, 6.424], [-6.293, 2.185, 6.424], [-7.55, 0.006, 6.422], [-10.07, 0.005, 6.425], [-11.328, -2.177, 6.426], [-1.256, 2.184, 7.973], [-5.035, 0.001, 7.967], [-3.776, 2.182, 7.97], [-8.809, 2.183, 7.973], [-2.515, 0.002, 7.972], [-7.551, 0.002, 7.97], [-6.29, 2.182, 7.969], [-10.069, 0.003, 7.971], [-11.327, 2.184, 7.974], [-6.292, 0.73, 8.457], [-2.517, 2.909, 8.461], [0.002, 2.911, 8.461], [-3.777, 0.728, 8.459], [-1.256, 0.73, 8.462], [-5.034, 2.91, 8.458], [-8.81, 0.729, 8.462], [-10.069, -1.45, 8.463], [-7.548, 2.909, 8.458], [-2.519, 2.906, 9.562], [-6.293, 0.725, 9.557], [-11.329, 0.73, 9.56], [-8.812, 0.734, 9.563], [-5.027, 2.91, 9.557], [-3.781, 0.733, 9.56], [-1.254, 0.727, 9.562], [-10.072, -1.453, 9.563], [-7.55, 2.911, 9.559], [-6.624, 0.172, 12.517], [-4.125, 2.36, 12.518], [-11.039, 0.176, 12.514], [-4.311, 0.182, 13.278], [-6.438, 2.351, 13.278], [-1.962, 2.345, 13.331], [-8.786, 0.188, 13.33], [-11.039, -2.005, 13.342], [-1.967, 0.168, 14.113], [-8.781, 2.363, 14.113], [-6.505, 0.178, 14.241], [-4.243, 2.354, 14.241], [-11.039, 0.176, 14.254], [-3.092, 1.241, 15.142], [-7.656, 1.29, 15.142], [-9.897, -0.921, 15.161], [-0.851, 3.453, 15.161], [-5.374, -0.914, 15.172], [-5.374, 1.266, 15.954], [-7.645, -0.909, 15.95], [-9.906, 1.268, 15.952], [-0.842, 1.264, 15.952], [-3.103, 3.441, 15.95], [-5.374, -0.915, 17.78], [-7.639, 1.263, 17.79], [-9.906, -0.912, 17.785], [-0.842, 3.443, 17.785], [-3.109, 1.269, 17.79], [-5.374, 1.266, 18.549], [-7.64, -0.913, 18.552], [-9.907, 1.265, 18.55], [-0.841, 1.266, 18.55], [-3.107, 3.444, 18.551], [-6.508, 2.356, 19.522], [-8.773, 0.176, 19.524], [-11.039, -2.005, 19.52], [-1.975, 2.355, 19.524], [-4.24, 0.175, 19.522], [-8.775, 2.355, 20.42], [-11.039, 0.175, 20.42], [-1.974, 0.176, 20.42], [-4.244, 2.354, 20.422], [-6.504, 0.178, 20.422], [-6.503, 2.356, 21.332], [-8.773, 0.176, 21.333], [-11.039, -2.005, 21.328], [-1.975, 2.356, 21.333], [-4.245, 0.176, 21.332], [-7.64, -0.916, 22.36], [-9.905, 1.265, 22.361], [-0.843, 1.266, 22.361], [-3.108, 3.447, 22.36], [-5.374, 1.266, 22.366]]}}, {"contact_face": "(101)", "contact_strains_percent": [4.3, 0.4], "area_angstrom2": 49.4, "formula": "C198H18B34Ta26", "electron_barrier_eV": 4.77, "hole_barrier_eV": 0.52, "interface_energy_J_per_m2": 2.22, "k_mesh": [4, 4, 1], "largest_force_eV_per_angstrom": 0.259, "relaxation_settled": true, "thickest_mixed_layer_angstrom": 0.0, "contact_atoms": 60, "contact_atoms_over_3.6_angstrom_from_the_semiconductors": 59, "structure_from_the_learned_potential": {"lattice_angstrom": [[-1.259, -6.541, 0.0], [7.553, 0.0, 0.0], [-0.954, -2.65, 40.812]], "species": ["B", "B", "Ta", "Ta", "B", "B", "B", "B", "Ta", "Ta", "B", "B", "Ta", "Ta", "B", "H", "H", "H", "H", "H", "H", "H", "H", "H", "C", "C", "C", "C", "C", "C", "C", "C", "C", "C", "C", "C", "C", "C", "C", "C", "C", "C", "C", "C", "C", "C", "C", "C", "C", "C", "C", "C", "C", "C", "C", "C", "C", "C", "C", "C", "C", "C", "C", "C", "C", "C", "C", "C", "C", "C", "C", "C", "C", "C", "C", "C", "C", "C", "C", "C", "C", "C", "C", "C", "C", "C", "C", "C", "C", "C", "C", "C", "C", "C", "C", "C", "C", "C", "C", "C", "C", "C", "C", "C", "C", "C", "C", "C", "C", "C", "C", "C", "C", "C", "C", "C", "C", "C", "C", "C", "C", "C", "C", "C", "C", "C", "C", "C", "C", "C", "C", "C", "C", "C", "C", "C", "C", "C", "C", "C", "C", "C", "C", "C", "C", "C", "C", "C", "C", "C", "C", "C", "C", "C", "C", "C", "C", "C", "C", "C", "C", "C", "C", "C", "C", "C", "C", "C", "C", "C", "C", "C", "C", "C", "C", "C", "C", "C", "C", "C", "C", "C", "C", "C", "C", "C", "C", "C", "C", "C", "C", "C", "C", "C", "C", "C", "C", "C", "C", "C", "C", "C", "C", "C", "C", "C", "C", "C", "C", "C", "C", "C", "C", "C", "C", "C", "C", "C", "C", "C", "C", "C", "H", "H", "H", "H", "H", "H", "H", "H", "H", "B", "Ta", "Ta", "B", "B", "Ta", "Ta", "B", "B", "B", "B", "Ta", "Ta", "B", "B", "Ta", "Ta", "B", "B", "Ta", "Ta", "B", "B", "B", "B", "Ta", "Ta", "B", "B", "Ta", "Ta", "B", "B", "Ta", "Ta", "B", "B", "B", "B", "Ta", "Ta", "B", "B", "Ta", "Ta"], "cartesian_positions_angstrom": [[5.573, -2.075, -16.946], [4.948, -5.352, -16.85], [3.084, -1.472, -16.326], [2.452, -4.781, -16.308], [1.092, -2.765, -16.117], [0.396, -6.011, -16.035], [6.905, -2.374, -15.738], [6.204, -5.627, -15.528], [4.922, -3.545, -15.247], [5.537, -0.467, -15.231], [2.238, -3.01, -14.779], [2.825, 0.276, -14.741], [0.873, -1.108, -14.469], [0.255, -4.178, -14.465], [6.447, -2.284, -14.064], [-0.003, -4.357, -11.616], [2.524, -4.358, -11.606], [3.786, -2.186, -11.606], [1.262, -2.168, -11.602], [5.031, -0.009, -11.601], [1.276, -6.546, -11.599], [5.031, -4.355, -11.606], [7.548, -0.003, -11.607], [6.291, -2.181, -11.594], [2.516, -4.359, -10.505], [3.78, -2.182, -10.505], [3.776, -6.544, -10.5], [1.258, -2.173, -10.498], [-0.002, -4.364, -10.501], [2.525, -0.002, -10.499], [5.034, -4.36, -10.507], [6.293, -2.179, -10.498], [7.552, 0.0, -10.502], [5.034, -5.813, -10.02], [1.256, -3.631, -10.026], [0.004, -5.82, -10.022], [-0.002, -1.452, -10.014], [6.292, -3.634, -10.021], [3.777, -3.636, -10.019], [5.036, -1.455, -10.013], [2.522, -5.812, -10.016], [2.522, -1.456, -10.017], [5.038, -5.811, -8.473], [-0.003, -1.454, -8.47], [6.294, -3.631, -8.474], [0.0, -5.811, -8.475], [1.256, -3.631, -8.479], [2.517, -1.454, -8.472], [2.518, -5.813, -8.47], [3.776, -3.634, -8.473], [5.037, -1.451, -8.469], [2.516, -2.909, -7.958], [3.777, -5.087, -7.959], [1.258, -5.084, -7.959], [-0.0, -2.908, -7.955], [6.297, -5.084, -7.958], [3.776, -0.727, -7.96], [5.034, -2.905, -7.961], [1.258, -0.725, -7.962], [6.295, -0.723, -7.957], [2.514, -2.905, -6.416], [1.258, -5.084, -6.416], [3.776, -5.089, -6.418], [-0.003, -2.903, -6.416], [5.033, -2.906, -6.42], [1.261, -0.724, -6.42], [6.297, -5.08, -6.418], [3.777, -0.727, -6.419], [6.295, -0.723, -6.417], [2.519, -4.359, -5.904], [1.255, -2.177, -5.903], [3.776, -6.542, -5.903], [5.035, -4.36, -5.907], [3.775, -2.18, -5.904], [0.001, -4.355, -5.901], [6.29, -2.177, -5.906], [-1.257, -6.535, -5.911], [1.26, -6.539, -5.905], [3.778, -2.181, -4.366], [1.256, -2.175, -4.363], [5.037, -4.358, -4.369], [2.518, -4.36, -4.363], [6.294, -2.182, -4.367], [5.037, 0.003, -4.364], [-0.0, -4.363, -4.361], [-0.002, -0.001, -4.372], [2.518, -0.0, -4.364], [2.519, -1.455, -3.853], [5.037, -1.453, -3.854], [2.518, -5.814, -3.851], [1.258, -3.63, -3.854], [-0.004, -1.452, -3.852], [5.038, -5.811, -3.853], [3.779, -3.634, -3.852], [-0.003, -5.818, -3.853], [6.294, -3.633, -3.852], [2.518, -1.454, -2.313], [5.036, -1.454, -2.313], [2.518, -5.814, -2.313], [1.259, -3.634, -2.313], [0.0, -1.454, -2.313], [5.036, -5.814, -2.313], [3.777, -3.634, -2.313], [0.0, -5.814, -2.313], [6.294, -3.634, -2.313], [3.777, -0.727, -1.799], [6.294, -0.727, -1.799], [3.777, -5.088, -1.799], [2.518, -2.907, -1.799], [1.259, -0.727, -1.799], [6.294, -5.088, -1.799], [5.036, -2.907, -1.799], [1.259, -5.088, -1.799], [0.0, -2.907, -1.799], [3.777, -0.727, -0.257], [6.294, -0.727, -0.257], [3.777, -5.088, -0.257], [2.518, -2.907, -0.257], [1.259, -0.727, -0.257], [6.294, -5.088, -0.257], [5.036, -2.907, -0.257], [1.259, -5.088, -0.257], [0.0, -2.907, -0.257], [5.036, 0.0, 0.257], [0.0, 0.0, 0.257], [5.036, -4.361, 0.257], [3.777, -2.18, 0.257], [2.518, 0.0, 0.257], [0.0, -4.361, 0.257], [6.294, -2.18, 0.257], [2.518, -4.361, 0.257], [1.259, -2.18, 0.257], [5.036, 0.0, 1.799], [0.0, 0.0, 1.799], [5.036, -4.361, 1.799], [3.777, -2.18, 1.799], [2.518, 0.0, 1.799], [0.0, -4.361, 1.799], [6.294, -2.18, 1.799], [2.518, -4.361, 1.799], [1.259, -2.18, 1.799], [5.036, -5.814, 2.313], [0.0, -5.814, 2.313], [6.294, -3.634, 2.313], [5.036, -1.454, 2.313], [2.518, -5.814, 2.313], [1.259, -3.634, 2.313], [0.0, -1.454, 2.313], [3.777, -3.634, 2.313], [2.518, -1.454, 2.313], [5.037, -5.816, 3.851], [0.003, -5.819, 3.852], [6.293, -3.637, 3.852], [5.039, -1.453, 3.854], [2.522, -5.818, 3.853], [1.26, -3.635, 3.851], [0.003, -1.455, 3.853], [3.777, -3.637, 3.854], [2.522, -1.455, 3.853], [6.297, -5.091, 4.364], [3.779, -0.728, 4.37], [3.779, -5.09, 4.367], [1.261, -5.089, 4.364], [5.036, -2.908, 4.364], [1.262, -0.73, 4.37], [2.518, -2.909, 4.365], [-0.0, -2.911, 4.364], [6.298, -0.727, 4.368], [3.78, -5.087, 5.905], [6.296, -5.088, 5.904], [3.783, -0.73, 5.908], [5.036, -2.914, 5.904], [1.263, -0.728, 5.91], [1.264, -5.089, 5.904], [2.521, -2.91, 5.904], [6.298, -0.729, 5.908], [0.001, -2.909, 5.903], [0.003, -4.364, 6.415], [3.779, -2.184, 6.418], [1.261, -2.184, 6.417], [5.04, 0.001, 6.417], [-1.255, -6.542, 6.419], [6.294, -2.184, 6.416], [5.038, -4.365, 6.422], [2.522, -4.362, 6.419], [2.524, -0.001, 6.417], [0.006, -4.367, 7.956], [1.26, -2.184, 7.958], [0.008, -0.003, 7.96], [5.039, -0.006, 7.958], [2.522, -4.365, 7.961], [3.778, -2.185, 7.959], [6.297, -2.186, 7.958], [5.038, -4.368, 7.963], [2.521, -0.005, 7.957], [0.007, -5.819, 8.476], [2.52, -5.82, 8.472], [5.04, -5.824, 8.472], [2.519, -1.458, 8.474], [5.038, -1.46, 8.474], [0.002, -1.457, 8.475], [6.3, -3.64, 8.472], [3.781, -3.637, 8.478], [1.263, -3.637, 8.474], [0.006, -5.822, 10.02], [2.522, -5.822, 10.016], [5.04, -5.82, 10.015], [6.298, -3.641, 10.018], [1.264, -3.646, 10.021], [2.518, -1.462, 10.02], [5.034, -1.457, 10.022], [0.003, -1.459, 10.022], [3.78, -3.644, 10.025], [6.3, -5.096, 10.498], [3.78, -5.099, 10.5], [5.038, -2.912, 10.499], [0.006, -2.915, 10.499], [3.774, -0.732, 10.503], [6.296, -0.731, 10.5], [1.265, -5.099, 10.507], [1.262, -0.733, 10.504], [2.52, -2.915, 10.504], [6.306, -5.097, 11.594], [0.013, -2.92, 11.598], [3.771, -0.726, 11.603], [1.263, -5.096, 11.608], [6.299, -0.729, 11.603], [1.263, -0.725, 11.605], [3.779, -5.103, 11.603], [2.519, -2.913, 11.605], [5.038, -2.911, 11.61], [6.021, -5.024, 14.149], [4.66, -3.129, 14.542], [4.042, -6.199, 14.548], [3.357, -1.047, 14.816], [2.678, -4.299, 14.859], [0.642, -0.295, 15.312], [-0.005, -3.764, 15.329], [6.268, -1.682, 15.612], [5.563, -4.934, 15.821], [4.523, -1.298, 16.114], [3.823, -4.542, 16.198], [2.469, -2.526, 16.39], [1.835, -5.838, 16.405], [-0.03, -1.957, 16.93], [-0.66, -5.231, 17.031], [4.75, -6.488, 17.439], [5.384, -3.164, 17.436], [3.217, -4.414, 17.85], [3.875, -1.158, 17.828], [0.707, -3.812, 18.346], [1.336, -0.558, 18.342], [6.292, -5.1, 18.745], [6.923, -1.826, 18.721], [4.524, -4.704, 19.138], [5.156, -1.435, 19.146], [2.544, -5.984, 19.496], [3.174, -2.702, 19.496], [0.026, -5.38, 20.039], [0.656, -2.107, 20.03], [5.443, -6.618, 20.447], [6.071, -3.339, 20.444], [3.936, -4.577, 20.856], [4.565, -1.308, 20.864], [1.419, -3.972, 21.394], [2.048, -0.712, 21.396], [-0.562, -5.254, 21.756], [0.066, -1.981, 21.748], [5.224, -4.858, 22.149], [5.853, -1.59, 22.174], [3.257, -6.144, 22.545], [3.887, -2.856, 22.549], [0.743, -5.544, 23.043], [1.345, -2.257, 23.064], [7.391, -0.252, 23.458], [6.766, -3.473, 23.454]]}, "structure_relaxed_in_r2scan": {"lattice_angstrom": [[-1.259, -6.541, 0.0], [7.553, 0.0, 0.0], [-0.988, -2.642, 40.807]], "species": ["B", "B", "Ta", "Ta", "B", "B", "B", "B", "Ta", "Ta", "B", "B", "Ta", "Ta", "B", "H", "H", "H", "H", "H", "H", "H", "H", "H", "C", "C", "C", "C", "C", "C", "C", "C", "C", "C", "C", "C", "C", "C", "C", "C", "C", "C", "C", "C", "C", "C", "C", "C", "C", "C", "C", "C", "C", "C", "C", "C", "C", "C", "C", "C", "C", "C", "C", "C", "C", "C", "C", "C", "C", "C", "C", "C", "C", "C", "C", "C", "C", "C", "C", "C", "C", "C", "C", "C", "C", "C", "C", "C", "C", "C", "C", "C", "C", "C", "C", "C", "C", "C", "C", "C", "C", "C", "C", "C", "C", "C", "C", "C", "C", "C", "C", "C", "C", "C", "C", "C", "C", "C", "C", "C", "C", "C", "C", "C", "C", "C", "C", "C", "C", "C", "C", "C", "C", "C", "C", "C", "C", "C", "C", "C", "C", "C", "C", "C", "C", "C", "C", "C", "C", "C", "C", "C", "C", "C", "C", "C", "C", "C", "C", "C", "C", "C", "C", "C", "C", "C", "C", "C", "C", "C", "C", "C", "C", "C", "C", "C", "C", "C", "C", "C", "C", "C", "C", "C", "C", "C", "C", "C", "C", "C", "C", "C", "C", "C", "C", "C", "C", "C", "C", "C", "C", "C", "C", "C", "C", "C", "C", "C", "C", "C", "C", "C", "C", "C", "C", "C", "C", "C", "C", "C", "C", "C", "H", "H", "H", "H", "H", "H", "H", "H", "H", "B", "Ta", "Ta", "B", "B", "Ta", "Ta", "B", "B", "B", "B", "Ta", "Ta", "B", "B", "Ta", "Ta", "B", "B", "Ta", "Ta", "B", "B", "B", "B", "Ta", "Ta", "B", "B", "Ta", "Ta", "B", "B", "Ta", "Ta", "B", "B", "B", "B", "Ta", "Ta", "B", "B", "Ta", "Ta"], "cartesian_positions_angstrom": [[5.573, -2.077, -16.935], [4.932, -5.345, -16.844], [3.105, -1.482, -16.322], [2.459, -4.777, -16.305], [1.082, -2.765, -16.112], [0.398, -6.02, -16.033], [6.894, -2.374, -15.731], [6.195, -5.625, -15.51], [4.923, -3.547, -15.257], [5.532, -0.464, -15.241], [2.218, -3.0, -14.778], [2.832, 0.28, -14.746], [0.88, -1.096, -14.48], [0.259, -4.192, -14.473], [6.454, -2.284, -14.068], [-0.002, -4.346, -11.628], [2.532, -4.36, -11.623], [3.784, -2.177, -11.622], [1.26, -2.176, -11.616], [5.029, -0.001, -11.622], [1.266, -6.541, -11.614], [5.032, -4.354, -11.62], [7.552, -0.005, -11.617], [6.286, -2.176, -11.609], [2.525, -4.359, -10.52], [3.778, -2.176, -10.52], [3.778, -6.535, -10.519], [1.26, -2.178, -10.509], [-0.0, -4.355, -10.512], [2.516, 0.002, -10.511], [5.035, -4.359, -10.517], [6.292, -2.176, -10.511], [7.552, -0.004, -10.508], [5.037, -5.811, -10.026], [1.264, -3.636, -10.033], [-0.003, -5.811, -10.031], [0.0, -1.457, -10.023], [6.292, -3.63, -10.029], [3.78, -3.628, -10.029], [5.034, -1.448, -10.028], [2.518, -5.812, -10.031], [2.519, -1.451, -10.029], [5.037, -5.815, -8.476], [-0.001, -1.453, -8.475], [6.295, -3.632, -8.48], [-0.003, -5.812, -8.481], [1.259, -3.629, -8.481], [2.518, -1.45, -8.48], [2.517, -5.81, -8.481], [3.779, -3.632, -8.478], [5.035, -1.452, -8.481], [2.519, -2.904, -7.966], [3.777, -5.086, -7.966], [1.256, -5.083, -7.97], [0.001, -2.908, -7.964], [6.295, -5.085, -7.966], [3.778, -0.722, -7.968], [5.038, -2.905, -7.966], [1.258, -0.724, -7.966], [6.293, -0.727, -7.964], [2.515, -2.903, -6.422], [1.257, -5.08, -6.425], [3.781, -5.086, -6.423], [0.001, -2.903, -6.424], [5.038, -2.906, -6.424], [1.257, -0.721, -6.422], [6.291, -5.086, -6.426], [3.778, -0.725, -6.425], [6.296, -0.724, -6.423], [2.52, -4.359, -5.912], [1.256, -2.175, -5.909], [3.779, -6.54, -5.912], [5.038, -4.358, -5.906], [3.778, -2.179, -5.912], [-0.006, -4.357, -5.914], [6.296, -2.178, -5.91], [-1.26, -6.536, -5.907], [1.26, -6.536, -5.913], [3.775, -2.18, -4.37], [1.259, -2.18, -4.367], [5.035, -4.359, -4.366], [2.519, -4.362, -4.369], [6.296, -2.179, -4.369], [5.034, 0.0, -4.371], [-0.002, -4.359, -4.371], [0.002, 0.0, -4.364], [2.519, 0.001, -4.37], [2.517, -1.453, -3.855], [5.036, -1.454, -3.856], [2.518, -5.815, -3.853], [1.258, -3.635, -3.856], [0.001, -1.454, -3.853], [5.034, -5.814, -3.856], [3.777, -3.633, -3.854], [0.002, -5.812, -3.855], [6.293, -3.632, -3.854], [2.518, -1.454, -2.313], [5.036, -1.454, -2.313], [2.518, -5.814, -2.313], [1.259, -3.634, -2.313], [0.0, -1.454, -2.313], [5.036, -5.814, -2.313], [3.777, -3.634, -2.313], [0.0, -5.814, -2.313], [6.294, -3.634, -2.313], [3.777, -0.727, -1.799], [6.294, -0.727, -1.799], [3.777, -5.088, -1.799], [2.518, -2.907, -1.799], [1.259, -0.727, -1.799], [6.294, -5.088, -1.799], [5.036, -2.907, -1.799], [1.259, -5.088, -1.799], [0.0, -2.907, -1.799], [3.777, -0.727, -0.257], [6.294, -0.727, -0.257], [3.777, -5.088, -0.257], [2.518, -2.907, -0.257], [1.259, -0.727, -0.257], [6.294, -5.088, -0.257], [5.036, -2.907, -0.257], [1.259, -5.088, -0.257], [0.0, -2.907, -0.257], [5.036, 0.0, 0.257], [0.0, 0.0, 0.257], [5.036, -4.361, 0.257], [3.777, -2.18, 0.257], [2.518, 0.0, 0.257], [0.0, -4.361, 0.257], [6.294, -2.18, 0.257], [2.518, -4.361, 0.257], [1.259, -2.18, 0.257], [5.036, 0.0, 1.799], [0.0, 0.0, 1.799], [5.036, -4.361, 1.799], [3.777, -2.18, 1.799], [2.518, 0.0, 1.799], [0.0, -4.361, 1.799], [6.294, -2.18, 1.799], [2.518, -4.361, 1.799], [1.259, -2.18, 1.799], [5.036, -5.814, 2.313], [0.0, -5.814, 2.313], [6.294, -3.634, 2.313], [5.036, -1.454, 2.313], [2.518, -5.814, 2.313], [1.259, -3.634, 2.313], [0.0, -1.454, 2.313], [3.777, -3.634, 2.313], [2.518, -1.454, 2.313], [5.035, -5.816, 3.853], [0.001, -5.812, 3.855], [6.294, -3.634, 3.854], [5.036, -1.455, 3.856], [2.519, -5.82, 3.856], [1.261, -3.634, 3.854], [-0.0, -1.454, 3.854], [3.777, -3.638, 3.856], [2.519, -1.453, 3.855], [6.293, -5.088, 4.366], [3.778, -0.73, 4.374], [3.776, -5.092, 4.369], [1.261, -5.087, 4.369], [5.035, -2.91, 4.371], [1.259, -0.726, 4.367], [2.519, -2.907, 4.368], [0.001, -2.908, 4.368], [6.295, -0.727, 4.369], [3.779, -5.088, 5.91], [6.294, -5.086, 5.909], [3.779, -0.727, 5.914], [5.036, -2.907, 5.913], [1.26, -0.724, 5.909], [1.26, -5.085, 5.913], [2.519, -2.906, 5.909], [6.295, -0.728, 5.911], [0.005, -2.907, 5.911], [-0.001, -4.36, 6.425], [3.777, -2.18, 6.423], [1.262, -2.177, 6.425], [5.037, 0.001, 6.424], [-1.258, -6.539, 6.424], [6.297, -2.182, 6.423], [5.035, -4.361, 6.422], [2.522, -4.359, 6.421], [2.519, 0.001, 6.424], [0.001, -4.362, 7.968], [1.262, -2.181, 7.967], [-0.002, -0.003, 7.968], [5.036, -0.002, 7.966], [2.518, -4.362, 7.964], [3.78, -2.182, 7.965], [6.294, -2.184, 7.965], [5.034, -4.362, 7.964], [2.52, -0.001, 7.967], [0.0, -5.817, 8.478], [2.519, -5.815, 8.48], [5.034, -5.815, 8.478], [2.521, -1.455, 8.478], [5.037, -1.456, 8.48], [0.001, -1.457, 8.48], [6.293, -3.637, 8.48], [3.777, -3.635, 8.479], [1.261, -3.634, 8.481], [0.001, -5.816, 10.025], [2.515, -5.815, 10.029], [5.034, -5.819, 10.026], [6.297, -3.64, 10.028], [1.257, -3.635, 10.031], [2.52, -1.45, 10.028], [5.036, -1.455, 10.032], [0.002, -1.455, 10.031], [3.774, -3.636, 10.03], [6.294, -5.095, 10.51], [3.776, -5.093, 10.508], [5.036, -2.912, 10.509], [-0.002, -2.908, 10.52], [3.78, -0.725, 10.517], [6.296, -0.729, 10.517], [1.257, -5.089, 10.516], [1.26, -0.726, 10.516], [2.516, -2.904, 10.514], [6.3, -5.096, 11.608], [0.002, -2.91, 11.623], [3.776, -0.721, 11.621], [1.254, -5.087, 11.618], [6.302, -0.727, 11.624], [1.259, -0.721, 11.618], [3.775, -5.098, 11.615], [2.512, -2.901, 11.617], [5.038, -2.913, 11.622], [6.03, -5.03, 14.158], [4.672, -3.121, 14.566], [4.051, -6.218, 14.573], [3.359, -1.053, 14.839], [2.714, -4.313, 14.871], [0.658, -0.309, 15.333], [0.009, -3.766, 15.349], [6.289, -1.688, 15.604], [5.592, -4.94, 15.823], [4.533, -1.294, 16.127], [3.849, -4.549, 16.205], [2.472, -2.537, 16.398], [1.827, -5.832, 16.415], [-0.001, -1.968, 16.938], [-0.641, -5.236, 17.028], [4.753, -6.476, 17.45], [5.38, -3.174, 17.448], [3.222, -4.418, 17.849], [3.884, -1.159, 17.822], [0.707, -3.826, 18.354], [1.335, -0.569, 18.351], [6.305, -5.114, 18.754], [6.932, -1.841, 18.731], [4.524, -4.696, 19.144], [5.152, -1.427, 19.147], [2.542, -5.973, 19.505], [3.174, -2.699, 19.506], [0.016, -5.379, 20.05], [0.637, -2.103, 20.042], [5.432, -6.612, 20.451], [6.065, -3.343, 20.45], [3.927, -4.576, 20.851], [4.565, -1.311, 20.859], [1.401, -3.982, 21.396], [2.029, -0.715, 21.395], [-0.58, -5.259, 21.758], [0.05, -1.987, 21.754], [5.192, -4.841, 22.146], [5.823, -1.573, 22.17], [3.236, -6.129, 22.547], [3.867, -2.845, 22.55], [0.721, -5.538, 23.051], [1.318, -2.255, 23.079], [7.375, -0.24, 23.453], [6.744, -3.479, 23.45]]}}, {"contact_face": "(101)", "contact_strains_percent": [4.3, 0.4], "area_angstrom2": 49.4, "formula": "C198H18B34Ta26", "electron_barrier_eV": 4.77, "hole_barrier_eV": 0.53, "interface_energy_J_per_m2": 2.21, "k_mesh": [4, 4, 1], "largest_force_eV_per_angstrom": 0.311, "relaxation_settled": true, "thickest_mixed_layer_angstrom": 0.0, "contact_atoms": 60, "contact_atoms_over_3.6_angstrom_from_the_semiconductors": 58, "structure_from_the_learned_potential": {"lattice_angstrom": [[-1.259, -6.541, 0.0], [7.553, 0.0, 0.0], [0.809, 1.157, 40.739]], "species": ["B", "B", "Ta", "Ta", "B", "B", "B", "B", "Ta", "Ta", "B", "B", "Ta", "Ta", "B", "H", "H", "H", "H", "H", "H", "H", "H", "H", "C", "C", "C", "C", "C", "C", "C", "C", "C", "C", "C", "C", "C", "C", "C", "C", "C", "C", "C", "C", "C", "C", "C", "C", "C", "C", "C", "C", "C", "C", "C", "C", "C", "C", "C", "C", "C", "C", "C", "C", "C", "C", "C", "C", "C", "C", "C", "C", "C", "C", "C", "C", "C", "C", "C", "C", "C", "C", "C", "C", "C", "C", "C", "C", "C", "C", "C", "C", "C", "C", "C", "C", "C", "C", "C", "C", "C", "C", "C", "C", "C", "C", "C", "C", "C", "C", "C", "C", "C", "C", "C", "C", "C", "C", "C", "C", "C", "C", "C", "C", "C", "C", "C", "C", "C", "C", "C", "C", "C", "C", "C", "C", "C", "C", "C", "C", "C", "C", "C", "C", "C", "C", "C", "C", "C", "C", "C", "C", "C", "C", "C", "C", "C", "C", "C", "C", "C", "C", "C", "C", "C", "C", "C", "C", "C", "C", "C", "C", "C", "C", "C", "C", "C", "C", "C", "C", "C", "C", "C", "C", "C", "C", "C", "C", "C", "C", "C", "C", "C", "C", "C", "C", "C", "C", "C", "C", "C", "C", "C", "C", "C", "C", "C", "C", "C", "C", "C", "C", "C", "C", "C", "C", "C", "C", "C", "C", "C", "C", "H", "H", "H", "H", "H", "H", "H", "H", "H", "B", "Ta", "Ta", "B", "B", "Ta", "Ta", "B", "B", "B", "B", "Ta", "Ta", "B", "B", "Ta", "Ta", "B", "B", "Ta", "Ta", "B", "B", "B", "B", "Ta", "Ta", "B", "B", "Ta", "Ta", "B", "B", "Ta", "Ta", "B", "B", "B", "B", "Ta", "Ta", "B", "B", "Ta", "Ta"], "cartesian_positions_angstrom": [[3.247, -4.464, -16.934], [3.873, -1.189, -16.835], [5.74, -5.067, -16.313], [6.374, -1.757, -16.298], [0.175, -3.775, -16.104], [0.872, -0.528, -16.024], [1.916, -4.164, -15.726], [2.62, -0.913, -15.515], [3.899, -2.992, -15.235], [3.285, -6.07, -15.221], [6.582, -3.532, -14.767], [7.255, -0.277, -14.728], [0.396, -5.435, -14.457], [1.013, -2.358, -14.454], [2.374, -4.256, -14.053], [1.254, -2.177, -11.615], [5.032, -4.351, -11.604], [3.784, -2.181, -11.598], [-0.003, -4.366, -11.607], [1.265, -6.527, -11.606], [6.294, -6.532, -11.602], [2.526, -4.355, -11.597], [6.294, -2.179, -11.602], [3.774, -6.535, -11.607], [5.036, -4.357, -10.503], [3.779, -2.174, -10.498], [1.256, -2.172, -10.501], [-0.002, -4.363, -10.503], [6.292, -6.537, -10.502], [1.26, -6.536, -10.502], [2.52, -4.353, -10.501], [6.294, -2.176, -10.501], [3.776, -6.536, -10.505], [2.518, -1.45, -10.024], [1.256, -3.629, -10.025], [-0.002, -1.45, -10.021], [5.038, -1.447, -10.02], [3.779, -3.628, -10.015], [5.034, -5.81, -10.018], [2.519, -5.807, -10.021], [6.296, -3.631, -10.02], [0.0, -5.814, -10.018], [2.521, -1.451, -8.476], [3.781, -3.63, -8.472], [1.258, -3.633, -8.479], [-0.003, -1.453, -8.476], [5.037, -1.45, -8.476], [5.037, -5.812, -8.476], [2.52, -5.812, -8.478], [-0.003, -5.81, -8.474], [6.294, -3.628, -8.476], [3.779, -0.722, -7.96], [3.78, -5.085, -7.964], [1.259, -5.087, -7.962], [1.258, -0.726, -7.967], [2.517, -2.906, -7.965], [6.292, -5.081, -7.963], [6.294, -0.723, -7.963], [0.002, -2.906, -7.961], [5.037, -2.902, -7.961], [3.778, -5.086, -6.423], [3.778, -0.725, -6.419], [2.521, -2.908, -6.422], [6.293, -5.085, -6.423], [1.258, -0.727, -6.423], [1.26, -5.09, -6.418], [6.295, -0.728, -6.421], [5.034, -2.905, -6.421], [-0.0, -2.909, -6.419], [3.777, -2.177, -5.904], [-0.001, -4.363, -5.907], [5.035, -4.359, -5.907], [6.294, -2.181, -5.907], [1.26, -2.181, -5.909], [1.258, -6.544, -5.905], [6.294, -6.539, -5.908], [3.778, -6.54, -5.909], [2.519, -4.362, -5.907], [3.775, -2.18, -4.364], [0.001, -4.359, -4.368], [6.295, -2.178, -4.368], [1.259, -2.181, -4.368], [5.034, -4.36, -4.367], [1.259, -6.541, -4.366], [-1.26, -6.542, -4.367], [3.776, -6.54, -4.37], [2.515, -4.362, -4.368], [2.516, -1.454, -3.854], [5.035, -1.452, -3.855], [2.518, -5.815, -3.854], [1.259, -3.633, -3.853], [0.002, -1.454, -3.854], [5.034, -5.814, -3.854], [3.773, -3.635, -3.854], [-0.0, -5.813, -3.855], [6.294, -3.632, -3.854], [2.518, -1.454, -2.313], [5.036, -1.454, -2.313], [2.518, -5.814, -2.313], [1.259, -3.634, -2.313], [0.0, -1.454, -2.313], [5.036, -5.814, -2.313], [3.777, -3.634, -2.313], [0.0, -5.814, -2.313], [6.294, -3.634, -2.313], [3.777, -0.727, -1.799], [6.294, -0.727, -1.799], [3.777, -5.088, -1.799], [2.518, -2.907, -1.799], [1.259, -0.727, -1.799], [6.294, -5.088, -1.799], [5.036, -2.907, -1.799], [1.259, -5.088, -1.799], [0.0, -2.907, -1.799], [3.777, -0.727, -0.257], [6.294, -0.727, -0.257], [3.777, -5.088, -0.257], [2.518, -2.907, -0.257], [1.259, -0.727, -0.257], [6.294, -5.088, -0.257], [5.036, -2.907, -0.257], [1.259, -5.088, -0.257], [0.0, -2.907, -0.257], [5.036, 0.0, 0.257], [0.0, 0.0, 0.257], [5.036, -4.361, 0.257], [3.777, -2.18, 0.257], [2.518, 0.0, 0.257], [0.0, -4.361, 0.257], [6.294, -2.18, 0.257], [2.518, -4.361, 0.257], [1.259, -2.18, 0.257], [5.036, 0.0, 1.799], [0.0, 0.0, 1.799], [5.036, -4.361, 1.799], [3.777, -2.18, 1.799], [2.518, 0.0, 1.799], [0.0, -4.361, 1.799], [6.294, -2.18, 1.799], [2.518, -4.361, 1.799], [1.259, -2.18, 1.799], [5.036, -5.814, 2.313], [0.0, -5.814, 2.313], [6.294, -3.634, 2.313], [5.036, -1.454, 2.313], [2.518, -5.814, 2.313], [1.259, -3.634, 2.313], [0.0, -1.454, 2.313], [3.777, -3.634, 2.313], [2.518, -1.454, 2.313], [5.033, -5.814, 3.855], [-0.002, -5.814, 3.855], [6.29, -3.638, 3.853], [5.032, -1.454, 3.853], [2.519, -5.816, 3.855], [1.257, -3.636, 3.854], [-0.003, -1.456, 3.854], [3.774, -3.633, 3.854], [2.517, -1.455, 3.855], [1.259, -5.09, 4.365], [6.291, -0.728, 4.367], [6.292, -5.089, 4.371], [2.515, -2.909, 4.366], [3.775, -5.086, 4.369], [3.775, -0.728, 4.368], [-0.004, -2.911, 4.366], [1.256, -0.727, 4.365], [5.034, -2.907, 4.366], [6.292, -0.725, 5.908], [2.513, -2.907, 5.906], [6.297, -5.087, 5.911], [3.776, -5.09, 5.908], [1.258, -5.088, 5.904], [3.773, -0.726, 5.907], [1.258, -0.726, 5.905], [-0.002, -2.905, 5.907], [5.031, -2.914, 5.905], [7.553, -0.0, 6.423], [3.773, -6.542, 6.424], [1.256, -2.177, 6.425], [3.775, -2.181, 6.417], [2.518, -4.362, 6.418], [2.516, 0.001, 6.42], [5.035, -4.366, 6.423], [0.002, -4.359, 6.42], [6.288, -2.181, 6.419], [1.253, -2.18, 7.967], [3.775, -2.179, 7.959], [6.292, -6.543, 7.966], [5.037, -4.364, 7.965], [0.002, -4.363, 7.962], [2.518, -4.365, 7.962], [3.773, -6.544, 7.966], [2.517, -0.004, 7.963], [6.29, -2.179, 7.962], [-0.007, -1.454, 8.479], [5.032, -1.455, 8.478], [2.516, -1.458, 8.479], [1.26, -3.635, 8.477], [3.777, -3.634, 8.475], [-0.002, -5.817, 8.477], [2.516, -5.817, 8.483], [6.297, -3.632, 8.476], [5.032, -5.818, 8.478], [1.256, -3.636, 10.017], [2.514, -1.455, 10.021], [-0.002, -1.458, 10.023], [5.034, -1.452, 10.021], [3.777, -3.633, 10.022], [-0.001, -5.814, 10.021], [6.297, -3.638, 10.021], [2.516, -5.82, 10.029], [5.035, -5.817, 10.024], [3.772, -0.733, 10.504], [3.776, -5.089, 10.5], [0.0, -2.912, 10.507], [2.514, -2.909, 10.495], [6.294, -0.729, 10.506], [1.256, -0.727, 10.505], [5.039, -2.906, 10.495], [1.259, -5.088, 10.505], [6.293, -5.09, 10.506], [2.511, -2.907, 11.591], [3.774, -0.74, 11.607], [6.297, -0.73, 11.606], [0.002, -2.914, 11.608], [1.251, -0.73, 11.606], [5.043, -2.902, 11.598], [1.255, -5.081, 11.605], [6.291, -5.085, 11.608], [3.782, -5.083, 11.614], [2.653, -3.017, 14.088], [4.014, -4.911, 14.483], [4.63, -1.841, 14.488], [6.578, -0.454, 14.757], [5.992, -3.741, 14.797], [1.739, -1.2, 15.252], [1.126, -4.278, 15.264], [2.409, -6.36, 15.548], [3.108, -3.108, 15.761], [5.409, -0.204, 16.054], [4.848, -3.498, 16.138], [6.208, -5.514, 16.329], [6.841, -2.204, 16.344], [1.152, -6.084, 16.871], [1.777, -2.807, 16.97], [3.923, -1.552, 17.38], [3.289, -4.877, 17.375], [5.453, -3.625, 17.79], [6.055, -0.339, 17.768], [0.414, -4.225, 18.287], [1.045, -0.936, 18.283], [2.381, -2.94, 18.685], [1.751, -6.212, 18.661], [4.149, -3.334, 19.078], [4.777, -0.061, 19.086], [6.131, -2.052, 19.438], [5.501, -5.334, 19.436], [1.093, -2.655, 19.979], [0.464, -5.928, 19.97], [3.231, -1.418, 20.387], [2.602, -4.698, 20.384], [4.738, -3.459, 20.796], [5.368, -0.186, 20.805], [-0.295, -4.061, 21.335], [0.334, -0.78, 21.336], [1.683, -2.782, 21.697], [1.056, -6.054, 21.688], [3.45, -3.176, 22.09], [2.822, -6.444, 22.114], [5.419, -1.889, 22.486], [4.79, -5.177, 22.491], [0.376, -2.489, 22.983], [-0.226, -5.774, 23.004], [2.542, -1.241, 23.397], [1.909, -4.563, 23.395]]}, "structure_relaxed_in_r2scan": {"lattice_angstrom": [[-1.259, -6.541, 0.0], [7.553, 0.0, 0.0], [0.838, 1.152, 40.735]], "species": ["B", "B", "Ta", "Ta", "B", "B", "B", "B", "Ta", "Ta", "B", "B", "Ta", "Ta", "B", "H", "H", "H", "H", "H", "H", "H", "H", "H", "C", "C", "C", "C", "C", "C", "C", "C", "C", "C", "C", "C", "C", "C", "C", "C", "C", "C", "C", "C", "C", "C", "C", "C", "C", "C", "C", "C", "C", "C", "C", "C", "C", "C", "C", "C", "C", "C", "C", "C", "C", "C", "C", "C", "C", "C", "C", "C", "C", "C", "C", "C", "C", "C", "C", "C", "C", "C", "C", "C", "C", "C", "C", "C", "C", "C", "C", "C", "C", "C", "C", "C", "C", "C", "C", "C", "C", "C", "C", "C", "C", "C", "C", "C", "C", "C", "C", "C", "C", "C", "C", "C", "C", "C", "C", "C", "C", "C", "C", "C", "C", "C", "C", "C", "C", "C", "C", "C", "C", "C", "C", "C", "C", "C", "C", "C", "C", "C", "C", "C", "C", "C", "C", "C", "C", "C", "C", "C", "C", "C", "C", "C", "C", "C", "C", "C", "C", "C", "C", "C", "C", "C", "C", "C", "C", "C", "C", "C", "C", "C", "C", "C", "C", "C", "C", "C", "C", "C", "C", "C", "C", "C", "C", "C", "C", "C", "C", "C", "C", "C", "C", "C", "C", "C", "C", "C", "C", "C", "C", "C", "C", "C", "C", "C", "C", "C", "C", "C", "C", "C", "C", "C", "C", "C", "C", "C", "C", "C", "H", "H", "H", "H", "H", "H", "H", "H", "H", "B", "Ta", "Ta", "B", "B", "Ta", "Ta", "B", "B", "B", "B", "Ta", "Ta", "B", "B", "Ta", "Ta", "B", "B", "Ta", "Ta", "B", "B", "B", "B", "Ta", "Ta", "B", "B", "Ta", "Ta", "B", "B", "Ta", "Ta", "B", "B", "B", "B", "Ta", "Ta", "B", "B", "Ta", "Ta"], "cartesian_positions_angstrom": [[3.248, -4.47, -16.928], [3.884, -1.201, -16.838], [5.716, -5.066, -16.316], [6.36, -1.772, -16.298], [0.184, -3.782, -16.106], [0.87, -0.526, -16.028], [1.928, -4.174, -15.722], [2.624, -0.922, -15.5], [3.895, -2.998, -15.249], [3.288, -6.084, -15.232], [6.602, -3.548, -14.77], [7.245, -0.286, -14.739], [0.388, -5.451, -14.472], [1.007, -2.354, -14.466], [2.368, -4.264, -14.058], [1.261, -2.184, -11.628], [5.033, -4.364, -11.611], [3.777, -2.19, -11.62], [0.001, -4.359, -11.612], [1.264, -6.533, -11.616], [6.293, -6.539, -11.616], [2.517, -4.36, -11.608], [6.29, -2.181, -11.625], [3.775, -6.529, -11.621], [5.036, -4.358, -10.509], [3.781, -2.184, -10.518], [1.256, -2.182, -10.512], [0.001, -4.363, -10.505], [6.293, -6.538, -10.514], [1.261, -6.537, -10.509], [2.519, -4.36, -10.51], [6.295, -2.183, -10.522], [3.776, -6.538, -10.518], [2.519, -1.454, -10.032], [1.26, -3.636, -10.027], [-0.002, -1.45, -10.028], [5.038, -1.451, -10.025], [3.776, -3.636, -10.02], [5.035, -5.813, -10.025], [2.52, -5.812, -10.024], [6.296, -3.635, -10.025], [0.0, -5.816, -10.024], [2.517, -1.452, -8.477], [3.781, -3.633, -8.479], [1.258, -3.635, -8.478], [-0.001, -1.453, -8.48], [5.04, -1.454, -8.479], [5.032, -5.812, -8.478], [2.522, -5.814, -8.48], [0.003, -5.816, -8.478], [6.296, -3.636, -8.478], [3.782, -0.727, -7.964], [3.776, -5.083, -7.96], [1.261, -5.09, -7.963], [1.256, -0.726, -7.964], [2.52, -2.91, -7.965], [6.296, -5.09, -7.964], [6.296, -0.726, -7.965], [-0.001, -2.906, -7.963], [5.038, -2.907, -7.966], [3.775, -5.087, -6.418], [3.778, -0.729, -6.419], [2.517, -2.907, -6.421], [6.294, -5.088, -6.42], [1.259, -0.727, -6.42], [1.261, -5.088, -6.418], [6.294, -0.726, -6.422], [5.037, -2.905, -6.424], [-0.0, -2.905, -6.419], [3.777, -2.184, -5.909], [0.0, -4.36, -5.906], [5.035, -4.359, -5.912], [6.293, -2.179, -5.909], [1.26, -2.18, -5.909], [1.259, -6.544, -5.906], [6.293, -6.542, -5.912], [3.778, -6.54, -5.908], [2.519, -4.359, -5.906], [3.778, -2.179, -4.368], [0.002, -4.364, -4.366], [6.294, -2.182, -4.368], [1.258, -2.181, -4.369], [5.035, -4.36, -4.372], [1.26, -6.542, -4.366], [-1.258, -6.539, -4.372], [3.775, -6.543, -4.368], [2.516, -4.363, -4.367], [2.518, -1.455, -3.855], [5.036, -1.454, -3.853], [2.518, -5.815, -3.853], [1.26, -3.634, -3.854], [-0.0, -1.451, -3.856], [5.035, -5.815, -3.856], [3.774, -3.635, -3.856], [0.0, -5.818, -3.853], [6.295, -3.637, -3.854], [2.518, -1.454, -2.313], [5.036, -1.454, -2.313], [2.518, -5.814, -2.313], [1.259, -3.634, -2.313], [0.0, -1.454, -2.313], [5.036, -5.814, -2.313], [3.777, -3.634, -2.313], [0.0, -5.814, -2.313], [6.294, -3.634, -2.313], [3.777, -0.727, -1.799], [6.294, -0.727, -1.799], [3.777, -5.088, -1.799], [2.518, -2.907, -1.799], [1.259, -0.727, -1.799], [6.294, -5.088, -1.799], [5.036, -2.907, -1.799], [1.259, -5.088, -1.799], [0.0, -2.907, -1.799], [3.777, -0.727, -0.257], [6.294, -0.727, -0.257], [3.777, -5.088, -0.257], [2.518, -2.907, -0.257], [1.259, -0.727, -0.257], [6.294, -5.088, -0.257], [5.036, -2.907, -0.257], [1.259, -5.088, -0.257], [0.0, -2.907, -0.257], [5.036, 0.0, 0.257], [0.0, 0.0, 0.257], [5.036, -4.361, 0.257], [3.777, -2.18, 0.257], [2.518, 0.0, 0.257], [0.0, -4.361, 0.257], [6.294, -2.18, 0.257], [2.518, -4.361, 0.257], [1.259, -2.18, 0.257], [5.036, 0.0, 1.799], [0.0, 0.0, 1.799], [5.036, -4.361, 1.799], [3.777, -2.18, 1.799], [2.518, 0.0, 1.799], [0.0, -4.361, 1.799], [6.294, -2.18, 1.799], [2.518, -4.361, 1.799], [1.259, -2.18, 1.799], [5.036, -5.814, 2.313], [0.0, -5.814, 2.313], [6.294, -3.634, 2.313], [5.036, -1.454, 2.313], [2.518, -5.814, 2.313], [1.259, -3.634, 2.313], [0.0, -1.454, 2.313], [3.777, -3.634, 2.313], [2.518, -1.454, 2.313], [5.032, -5.813, 3.855], [0.004, -5.814, 3.855], [6.293, -3.636, 3.853], [5.035, -1.453, 3.855], [2.52, -5.814, 3.854], [1.262, -3.634, 3.855], [-0.002, -1.45, 3.858], [3.776, -3.633, 3.852], [2.52, -1.452, 3.854], [1.263, -5.087, 4.367], [6.291, -0.724, 4.375], [6.295, -5.09, 4.366], [2.52, -2.905, 4.369], [3.775, -5.084, 4.368], [3.777, -0.724, 4.37], [-0.0, -2.908, 4.366], [1.262, -0.726, 4.372], [5.034, -2.908, 4.367], [6.292, -0.726, 5.915], [2.518, -2.908, 5.908], [6.293, -5.09, 5.906], [3.779, -5.085, 5.905], [1.262, -5.09, 5.906], [3.776, -0.724, 5.909], [1.261, -0.725, 5.913], [-0.001, -2.906, 5.908], [5.034, -2.91, 5.908], [7.553, -0.001, 6.42], [3.775, -6.536, 6.417], [1.26, -2.181, 6.419], [3.777, -2.18, 6.419], [2.52, -4.362, 6.421], [2.52, 0.001, 6.424], [5.037, -4.362, 6.424], [0.0, -4.363, 6.416], [6.292, -2.181, 6.418], [1.261, -2.177, 7.963], [3.777, -2.18, 7.962], [6.297, -6.542, 7.963], [5.036, -4.361, 7.968], [0.006, -4.362, 7.963], [2.52, -4.361, 7.964], [3.779, -6.54, 7.96], [2.516, 0.001, 7.966], [6.292, -2.178, 7.962], [-0.001, -1.452, 8.479], [5.034, -1.45, 8.477], [2.521, -1.451, 8.478], [1.263, -3.632, 8.48], [3.777, -3.633, 8.478], [-0.001, -5.816, 8.478], [2.52, -5.816, 8.476], [6.298, -3.633, 8.476], [5.038, -5.818, 8.475], [1.259, -3.636, 10.026], [2.518, -1.453, 10.021], [0.001, -1.456, 10.024], [5.039, -1.45, 10.023], [3.777, -3.63, 10.026], [0.002, -5.814, 10.024], [6.295, -3.635, 10.024], [2.519, -5.816, 10.028], [5.036, -5.815, 10.023], [3.776, -0.731, 10.51], [3.78, -5.087, 10.509], [0.0, -2.908, 10.515], [2.516, -2.904, 10.512], [6.298, -0.725, 10.51], [1.26, -0.728, 10.513], [5.038, -2.902, 10.512], [1.26, -5.089, 10.52], [6.294, -5.089, 10.51], [2.506, -2.918, 11.61], [3.777, -0.739, 11.616], [6.294, -0.726, 11.613], [0.005, -2.906, 11.617], [1.26, -0.733, 11.616], [5.041, -2.905, 11.619], [1.261, -5.079, 11.622], [6.294, -5.088, 11.612], [3.778, -5.09, 11.624], [2.643, -3.009, 14.088], [4.003, -4.919, 14.498], [4.624, -1.821, 14.504], [6.577, -0.446, 14.772], [5.964, -3.726, 14.803], [1.723, -1.188, 15.264], [1.115, -4.274, 15.281], [2.387, -6.351, 15.534], [3.082, -3.099, 15.753], [5.399, -0.205, 16.061], [4.826, -3.49, 16.137], [6.203, -5.501, 16.331], [6.847, -2.207, 16.348], [1.126, -6.071, 16.87], [1.762, -2.802, 16.96], [3.921, -1.565, 17.386], [3.296, -4.864, 17.383], [5.454, -3.621, 17.784], [6.047, -0.338, 17.756], [0.413, -4.21, 18.287], [1.045, -0.927, 18.283], [2.368, -2.923, 18.688], [1.741, -6.197, 18.664], [4.149, -3.342, 19.077], [4.779, -0.07, 19.08], [6.13, -2.066, 19.439], [5.499, -5.34, 19.44], [1.099, -2.656, 19.982], [0.48, -5.933, 19.975], [3.239, -1.426, 20.385], [2.607, -4.692, 20.384], [4.746, -3.463, 20.786], [5.365, -0.186, 20.793], [-0.284, -4.053, 21.329], [0.347, -0.779, 21.328], [1.697, -2.777, 21.691], [1.067, -6.049, 21.687], [3.478, -3.196, 22.08], [2.846, -6.463, 22.104], [5.434, -1.908, 22.481], [4.801, -5.192, 22.485], [0.392, -2.498, 22.984], [-0.201, -5.782, 23.012], [2.55, -1.254, 23.386], [1.926, -4.555, 23.382]]}}], "notes_on_the_results": {"notes": ["at hole barriers under 0.59 eV the Fermi level is inside r²SCAN's own valence band, whose holes may hold the barrier up", "the search could add or remove atoms at the chemical potentials given, as if from a reservoir, and the interface energy includes what that gained; had the two crystals been their only source, with pure elements left over, the same cells would give 2.20 J/m², or less if those elements reacted in turn"]}, "run_times": ["structure search with the learned potential PET-MAD, 3 runs (248 to 276 atoms): 1,438 to 1,542 s each on 16 vCPUs (Intel Xeon).", "r²SCAN relaxation in our DFT code, 3 runs (248 to 276 atoms): 313 to 562 s each on 16 vCPUs (Intel Xeon).", "r²SCAN single point in our DFT code, 3 runs (248 to 276 atoms): 424 to 1,174 s each on 16 vCPUs (Intel Xeon)."]}